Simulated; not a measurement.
{"formula": "Y5MgIn3", "space_group": "P6_3/mcm", "property": "Bader charges", "method": {"name": "r²SCAN, with Bader's analysis of the density", "program": "our DFT code", "known_error": "In our tests on over 100 crystals, our DFT code's and VASP's mean charges of an element differed by 0.01 e in the median, and by about 0.3 e at most, in perchlorates, where our DFT code's match a calculation with all the electrons."}, "notes": ["Sites are numbered by element in the order of the structure's list, and are given only where an element's atoms differ by 0.05 e or more.", "A Bader charge is not an oxidation state: in a salt it's usually smaller, and in an alloy it also counts how the atoms share the space.", "Our own script averages the atoms' charges, and gives any maximum of the density on a bond between two like atoms of a non-metal or metalloid to those atoms.", "Electrons between the atoms, as in an electride, count as an atom's unless the density has a maximum there."], "caution": "The crystal's structure or ground state is in some doubt; see the notes after the results.", "values": {"mean_charges_e": {"Y": 1.34, "Mg": 0.14, "In": -2.27}, "charges_of_unlike_sites_e": {"Y1": 1.27, "Y2": 1.38}, "mean_basin_volumes_Å3": {"Y": 19.7, "Mg": 21.1, "In": 42.8}}, "structure": {"cell": {"a": 9.284, "c": 6.649}, "sites": [["Y", "4d", "1/3", "2/3", 0], ["Y", "6g", 0.3004, 0, 0.25], ["Mg", "2b", 0, 0, 0], ["In", "6g", 0.6395, 0, 0.25]], "relaxed_in": "r²SCAN", "starting_structure": "a calculated one from the Open Quantum Materials Database"}, "ground_state": {"method": "r²SCAN", "program": "our DFT code", "energy_above_hull_meV_per_atom": 9, "magnetic_order": "ferromagnetic", "kind_of_order_is_decided_in_this_method": false}, "notes_on_the_results": {"notes": ["The remaining notes are on the crystal's structure and ground state.", "The magnetic order is undecided, since the lowest states are too close to rank with confidence. DFT often gives a metal weak moments that the real one lacks, so this one's may not be real."]}, "run_times": {"this_property": ["Our DFT code, r²SCAN single point with Bader charges (18 atoms, 288 k-points, spin-polarised): 72 s on 16 vCPUs (Intel Xeon)."]}}